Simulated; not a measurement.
{"formula": "KTaO3", "space_group": "Pm-3m", "property": "elastic stiffness", "method": {"name": "r²SCAN, from the stresses under strains of about 1% with the atoms relaxed, at 0 K", "program": "dft", "known_error": "In our tests of r²SCAN on semiconductors and insulators without moments, the bulk modulus was typically 6% from the measured one (167 crystals), and the shear modulus 4%, mostly too high (57)."}, "notes": ["The constants are the independent ones, in Voigt's notation.", "The first three moduli are a polycrystal's, as Hill's means of Reuss's and Voigt's bounds, and they give the sound speeds and the Debye temperature. The hydrostatic bulk modulus is a single crystal's, in the limit of zero pressure. The minimum conductivity is Cahill's estimate of what vibrations alone would carry in the same solid fully disordered, at high temperature, and isn't the crystal's.", "An elastically stable crystal can still have unstable vibrations.", "The values leave out spin–orbit coupling.", "The remaining notes are on the crystal's structure and ground state.", "The gap in r²SCAN is typically 20 to 30% too narrow, by our tests.", "With spin–orbit coupling a gap in r²SCAN is usually too narrow, so it needn't be nearer the real one than the gap without."], "caution": "The crystal's structure or ground state is in some doubt; see the notes after the results.", "values": {"bulk_modulus_GPa": 209, "shear_modulus_GPa": 135, "young_modulus_GPa": 334, "poisson_ratio": 0.23, "elastically_stable": true, "elastic_constants_GPa": {"C11": 462, "C12": 82.8, "C44": 108}, "density_g_per_cm3": 7.01, "hydrostatic_bulk_modulus_GPa": 209, "bulk_modulus_bounds_GPa": [209, 209], "shear_modulus_bounds_GPa": [130, 140], "universal_anisotropy_index": 0.39, "bulk_over_shear_modulus": 1.55, "young_moduli_along_x_y_z_GPa": [437, 437, 437], "linear_compressibilities_along_x_y_z_per_TPa": [1.59, 1.59, 1.59], "longitudinal_sound_speed_km_per_s": 7.46, "transverse_sound_speed_km_per_s": 4.4, "mean_sound_speed_km_per_s": 4.87, "debye_temperature_K": 621, "minimum_lattice_thermal_conductivity_W_per_m_K": 1.7}, "measured": ["The measured elastic constant C₄₄ is 109 GPa, at room temperature (quoted by Hirel et al., arXiv:2502.02184, 2025).", "The measured elastic constants are C₁₁ = 434.4 GPa, C₁₂ = 102.7 GPa and C₄₄ = 99 GPa, by Brillouin scattering (quoted by Farhi et al., arXiv:cond-mat/0009009, 2000).", "Crystals usually soften as they warm, so a modulus that is measured at room temperature tends to lie below the true one at 0 K.", "Measured: C11 431 GPa (cubic, single crystal, 298 K).", "Measured: C11 434.4 GPa (cubic perovskite, single crystal, Brillouin scattering).", "Measured: C12 103 GPa (cubic, single crystal, 298 K).", "Measured: C12 102.7 GPa (cubic perovskite, single crystal, Brillouin scattering).", "Measured: C44 99 GPa (cubic perovskite, single crystal, Brillouin scattering).", "Measured: Debye temperature 594 K (cubic perovskite, from elastic constants).", "Measured: Debye temperature 594 K (cubic perovskite, from elastic constants, low-temperature limit).", "Measured: Debye temperature 311 K (single crystal).", "Measured: Poisson's ratio 0.27.", "Measured: Young's modulus 316 GPa.", "Measured: bulk modulus 235 GPa (cubic perovskite, adiabatic).", "Measured: bulk modulus 230 GPa.", "Measured: density 7.013 g/cm³ (perovskite type, X-ray cell volume).", "Measured: density 7.012 g/cm³ (cubic perovskite).", "Measured: shear modulus 124 GPa."], "structure": {"cell": {"a": 3.99}, "sites": [["K", "1a", 0, 0, 0], ["Ta", "1b", 0.5, 0.5, 0.5], ["O", "3c", 0, 0.5, 0.5]], "relaxed_in": "r²SCAN", "starting_structure": "a measured one from the Crystallography Open Database"}, "ground_state": {"method": "r²SCAN", "program": "dft", "energy_above_hull_meV_per_atom": 0, "magnetic_order": "none"}, "notes_on_the_results": {"notes": ["The remaining notes are on the crystal's structure and ground state.", "Learned potentials relaxed some other structures of this formula and put them higher, and DFT didn't calculate them, so one may still be lower."]}, "run_times": {"this_property": ["r²SCAN relaxation in a fixed cell for the elastic constants, 2 runs (5 atoms, 250 k-points, 1 step): 2 to 7 s each on 4 vCPUs."]}}